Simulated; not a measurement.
{"formula": "NiSi64", "space_group": "R-3m", "property": "elastic stiffness", "method": {"name": "r²SCAN, from the stresses under strains of about 1% with the atoms relaxed, at 0 K", "program": "dft", "known_error": "In our tests of r²SCAN on semiconductors and insulators without moments, the bulk modulus was typically 6% from the measured one (167 crystals), and the shear modulus 4%, mostly too high (57)."}, "notes": ["The constants are the independent ones, in Voigt's notation, with x along a and y in the plane of a and b.", "The first three moduli are a polycrystal's, as Hill's means of Reuss's and Voigt's bounds, and they give the sound speeds and the Debye temperature. The hydrostatic bulk modulus is a single crystal's, in the limit of zero pressure. The minimum conductivity is Cahill's estimate of what vibrations alone would carry in the same solid fully disordered, at high temperature, and isn't the crystal's.", "An elastically stable crystal can still have unstable vibrations.", "The remaining notes are on the crystal's structure and ground state.", "In an intermetallic compound, boride, carbide or silicide of a transition metal, the gap in r²SCAN can be too wide as well as too narrow."], "structure": {"cell": {"a": 15.41, "c": 18.908}, "sites": [["Ni", "3a", 0, 0, 0], ["Si", "6c", 0, 0, 0.1865], ["Si", "6c", 0, 0, 0.3116], ["Si", "18h", 0.0832, 0.9168, 0.3539], ["Si", "18h", 0.0832, 0.9168, 0.4788], ["Si", "18h", 0.0839, 0.9161, 0.8535], ["Si", "18h", 0.0852, 0.9148, 0.978], ["Si", "18h", 0.1664, 0.8336, 0.6439], ["Si", "18h", 0.1665, 0.8335, 0.1473], ["Si", "36i", 0.0003, 0.2502, 0.687], ["Si", "36i", 0.0004, 0.2505, 0.8117]], "relaxed_in": "r²SCAN", "starting_structure": "a calculated one from the Open Quantum Materials Database"}, "values": {"bulk_modulus_GPa": 97.5, "shear_modulus_GPa": 67.6, "young_modulus_GPa": 165, "poisson_ratio": 0.22, "elastically_stable": true, "elastic_constants_GPa": {"C11": 197, "C12": 53.7, "C13": 43.1, "C33": 203, "C44": 60.4, "C14": -12.4}, "density_g_per_cm3": 2.38, "hydrostatic_bulk_modulus_GPa": 97.5, "bulk_modulus_bounds_GPa": [97.5, 97.5], "shear_modulus_bounds_GPa": [66.1, 69.1], "universal_anisotropy_index": 0.22, "bulk_over_shear_modulus": 1.44, "young_moduli_along_x_y_z_GPa": [174, 174, 189], "linear_compressibilities_along_x_y_z_per_TPa": [3.38, 3.38, 3.48], "longitudinal_sound_speed_km_per_s": 8.88, "transverse_sound_speed_km_per_s": 5.33, "mean_sound_speed_km_per_s": 5.9, "debye_temperature_K": 648, "minimum_lattice_thermal_conductivity_W_per_m_K": 1.5}, "ground_state": {"method": "r²SCAN", "program": "dft", "energy_above_hull_meV_per_atom": 28, "magnetic_order": "none"}, "run_times": {"this_property": ["r²SCAN relaxation in a fixed cell for the elastic constants, 3 runs (65 atoms, 54 k-points, 4 steps): 76 to 92 s each on 16 vCPUs, summing to 4.3 min.", "r²SCAN relaxation in a fixed cell for the elastic constants (65 atoms, 54 k-points, 4 steps): 6 s on one H100 GPU.", "Together these used 69 vCPU-minutes and 6 s of an H100."]}}